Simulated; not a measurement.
{"material": "Cmc2₁ MoP₂(010) on I4/mcm Co₂B(101)", "family": "joints between two conductors", "design": {"substrate": "Co2B", "film": "MoP2", "fit": 1}, "method": "One abrupt interface between two stoichiometric slabs in vacuum, at 0 K, with the film strained to the substrate. Indices are on the axes of each space group's standard setting. Each crystal was relaxed beforehand in r²SCAN+rVV10 in VASP. The learned potential PET-MAD ranked its faces and endings, and with D3 chose the arrangement, and but for magnetic metals and some other magnets set the film's thinning and inner displacements and each slab's far face, which DFT holds as they are. r²SCAN+rVV10 in our DFT code (PAW, 480 eV, dipole correction) relaxed up to 6 Å on each side of the interface, and the same atoms of each slab alone, for up to three pairs of endings. The values are those of the pair with the highest work of separation less the cost of its two cuts, which is the potential's less what the bare slabs gain in DFT.", "check_against_measurements": {"summary": "The works were compared with published values for 30 pairs. The 6 pairs of solid elements, whose values rest on estimated surface energies, were 0.27 J/m² off (root mean square), but the 24 of a metal on a carbide, nitride or boride, mostly measured as liquid drops and then raised by 28% (the median by which the solid metals' calculated surface energies exceed their liquids' measured surface tensions), were 1.3 J/m² too high on average, and their differences hardly beat predicting none (1.15 against 1.26 J/m²). The work functions of 41 faces, nearly all of elements, were 0.31 eV off, and 0.11 eV too low on average. Works between other compounds, and the distance, are unchecked. About a fifth of the library was added after this comparison: most of its magnets, ordered alloys and semimetals, every crystal of over 24 atoms, and those with Pr, Nd or a noble gas.", "properties": {"work of separation": {"bar": "missed, with an error in a change of 1.18 J/m², against a bar of 0.45 and 1.44 for predicting no change", "least_change_taken_as_resolved": "1.45 J/m²"}, "contact potential": {"bar": "missed, with an error in a change of 0.41 eV, against a bar of 0.30 and 0.82 for predicting no change", "least_change_taken_as_resolved": "0.45 eV"}}}, "warnings": ["Nothing tests how far the two crystals would react in time, or whether this interface could be grown. Other faces, endings or oxygen contents can give very different values."], "substrate": {"formula": "Co2B", "space_group": "I4/mcm", "lattice_lengths_A": [4.914, 4.914, 4.244], "face": "(101)", "cells_in_the_ending": 1, "outer_planes_before_relaxing": "CoB, Co at 0.5 Å, CoB at 1.7 Å, Co at 2.1 Å", "on_the_relaxed_bare_face": "each element's outermost atom lies at a depth of 0.0 Å for Co and 0.3 Å for B", "bare_work_function_eV": 4.51}, "film": {"formula": "MoP2", "space_group": "Cmc2_1", "lattice_lengths_A": [3.156, 11.183, 4.99], "face": "(010)", "cells_in_the_ending": 1, "outer_planes_before_relaxing": "P, MoP at 1.3 Å", "on_the_relaxed_bare_face": "each element's outermost atom lies at a depth of 0.0 Å for P and 1.3 Å for Mo", "note": "The lattice lengths are the unstrained crystal's, and the bare levels the strained film's.", "bare_work_function_eV": 4.96}, "fit": "2 cells of MoP₂(010) on 2 of Co₂B(101), with [001] along [010], in 31.9 Å² and 78 atoms; the film is strained by +2.9% and −1.5% in the plane and −0.1% along its normal", "values": {"work_of_separation_J_per_m2": 3.03, "shortest_distance_across_A": 2.02, "contact_potential_eV": 0.45}, "standard_errors": {}, "definitions": {"work_of_separation_J_per_m2": "The energy to part the interface into two relaxed slabs, with the film still strained.", "shortest_distance_across_A": "The shortest distance between an atom of the substrate and one of the film.", "contact_potential_eV": "The film's work function less the substrate's, on the bare faces that join."}, "search": ["the learned potential PET-MAD, with D3's dispersion, relaxed 32 placings, and has a work of separation of 3.04 J/m² for this one", "Co₂B ends, before relaxing and in one cell of its face, in CoB, Co at 0.5 Å, CoB at 1.7 Å, Co at 2.1 Å", "MoP₂ ends, before relaxing and in one cell of its face, in P, MoP at 1.3 Å", "the potential has no spin, and was given Ni in place of Co", "in the search, ferromagnetic Co₂B kept its bulk's structure throughout"], "other_endings": [], "bonding": "shortest distance across 2.02 Å (P–B, the film's atom first); contacts within 1.17 times their covalent radii and 0.7 Å of both atoms' shortest: P–B 6.3 per nm² at 2.02–2.19 Å, P–Co 21.9 per nm² at 2.16–2.60 Å, Mo–Co 3.1 per nm² at 2.63 Å", "structure": {"cell_A": [[-2.965, 3.918, 0.0], [-5.177, -3.918, 0.0], [0.0, 0.0, 40.32]], "symbols": "Co B Co Co B Co Co B Co Co B Co Co B Co Co B Co Co B Co Co B Co Co B Co Co B Co Co B Co Co B Co Co B Co Co B Co P Mo P P Mo P P Mo P P Mo P P Mo P P Mo P P Mo P P Mo P P Mo P P Mo P P Mo P P Mo P", "substrate_atoms": 42, "positions_from_the_learned_potential_A": [[-7.17, -0.3, 6.68], [-2.06, 1.52, 6.94], [-5.2, -1.89, 7.2], [-1.13, 0.18, 8.28], [-3.17, 0.68, 8.54], [-2.13, 2.51, 8.8], [-5.31, -1.97, 9.89], [-4.27, -0.15, 10.15], [-2.24, 0.35, 10.41], [-2.24, 2.43, 11.49], [-5.38, -0.99, 11.75], [-5.45, -3.08, 12.02], [-2.34, 0.27, 13.1], [-6.48, -1.83, 13.36], [-4.45, -1.32, 13.62], [-5.55, -3.17, 14.7], [-2.41, 1.26, 14.97], [-6.55, -0.84, 15.23], [-4.55, -1.4, 16.31], [-3.52, 0.42, 16.57], [-1.48, 0.92, 16.83], [-3.1, -0.3, 6.68], [-3.17, -2.4, 6.94], [-4.1, 2.02, 7.2], [-5.2, 0.18, 8.28], [-4.27, -3.23, 8.54], [-3.24, -1.41, 8.8], [-4.2, 1.94, 9.89], [-0.2, -0.15, 10.15], [-6.31, 0.35, 10.41], [-3.34, -1.49, 11.49], [-1.31, -0.99, 11.75], [-4.34, 0.83, 12.02], [-6.41, 0.27, 13.1], [-2.41, -1.83, 13.36], [-3.34, 2.59, 13.62], [-4.45, 0.75, 14.7], [-3.52, -2.66, 14.97], [-2.48, -0.84, 15.23], [-3.45, 2.51, 16.31], [-4.62, -3.5, 16.57], [-5.55, 0.92, 16.83], [-4.93, -2.47, 33.64], [-4.44, -0.42, 32.29], [-6.88, 0.11, 32.25], [-5.39, -1.85, 30.58], [-5.93, 1.55, 30.35], [-6.35, -0.59, 29.14], [-3.57, -1.58, 28.06], [-5.75, -1.38, 26.86], [-5.58, 1.1, 26.58], [-1.51, 1.1, 25.05], [-7.23, 0.58, 24.77], [-5.05, 0.37, 23.57], [-4.87, -2.55, 22.5], [-4.46, -0.41, 21.29], [-6.9, 0.09, 21.04], [-5.36, -1.85, 19.49], [-3.3, 3.52, 19.23], [-6.41, -0.87, 17.79], [-2.34, -0.51, 33.64], [-1.85, 1.54, 32.29], [-4.29, 2.07, 32.25], [-2.8, 0.1, 30.58], [-3.34, 3.51, 30.35], [-3.76, 1.37, 29.14], [-0.98, 0.37, 28.06], [-3.16, 0.58, 26.86], [-2.99, 3.06, 26.58], [-4.1, -0.86, 25.05], [-4.64, 2.54, 24.77], [-2.47, 2.33, 23.57], [-2.27, -0.59, 22.49], [-1.86, 1.55, 21.27], [-4.27, 2.08, 21.03], [-2.73, 0.02, 19.48], [-5.98, 1.54, 19.37], [-3.85, 1.39, 18.21]], "relaxed_positions_A": [[-7.17, -0.3, 6.68], [-2.06, 1.52, 6.94], [-5.2, -1.89, 7.2], [-1.13, 0.18, 8.28], [-3.17, 0.68, 8.54], [-2.13, 2.51, 8.8], [-5.31, -1.97, 9.89], [-4.27, -0.15, 10.15], [-2.24, 0.35, 10.41], [-2.24, 2.43, 11.49], [-5.38, -0.99, 11.75], [-5.45, -3.08, 12.02], [-2.34, 0.26, 13.11], [-6.47, -1.82, 13.34], [-4.43, -1.32, 13.63], [-5.53, -3.17, 14.69], [-2.42, 1.25, 15.01], [-6.52, -0.86, 15.2], [-4.52, -1.41, 16.35], [-3.47, 0.44, 16.39], [-1.42, 1.0, 16.82], [-3.1, -0.3, 6.68], [-3.17, -2.4, 6.94], [-4.1, 2.02, 7.2], [-5.2, 0.18, 8.28], [-4.27, -3.23, 8.54], [-3.24, -1.41, 8.8], [-4.2, 1.94, 9.89], [-0.2, -0.15, 10.15], [-6.31, 0.35, 10.41], [-3.34, -1.49, 11.49], [-1.31, -0.99, 11.75], [-4.34, 0.83, 12.02], [-6.41, 0.27, 13.1], [-2.4, -1.82, 13.35], [-3.33, 2.59, 13.63], [-4.44, 0.75, 14.67], [-3.5, -2.66, 15.02], [-2.43, -0.85, 15.26], [-3.38, 2.62, 16.44], [-4.61, -3.4, 16.52], [-5.54, 0.82, 16.84], [-4.97, -2.48, 33.66], [-4.47, -0.43, 32.31], [-6.92, 0.1, 32.26], [-5.43, -1.87, 30.6], [-5.97, 1.54, 30.37], [-6.39, -0.6, 29.16], [-3.61, -1.6, 28.07], [-5.79, -1.39, 26.87], [-5.62, 1.09, 26.59], [-1.55, 1.09, 25.06], [-7.27, 0.57, 24.79], [-5.09, 0.36, 23.58], [-4.91, -2.56, 22.5], [-4.51, -0.4, 21.28], [-6.95, 0.08, 21.04], [-5.41, -1.88, 19.46], [-3.38, 3.49, 19.24], [-6.47, -0.87, 17.8], [-2.38, -0.52, 33.66], [-1.89, 1.52, 32.31], [-4.33, 2.06, 32.26], [-2.84, 0.09, 30.6], [-3.38, 3.5, 30.37], [-3.8, 1.36, 29.16], [-1.02, 0.36, 28.07], [-3.2, 0.57, 26.87], [-3.03, 3.05, 26.59], [-4.14, -0.87, 25.06], [-4.68, 2.53, 24.79], [-2.5, 2.32, 23.58], [-2.32, -0.6, 22.5], [-1.91, 1.54, 21.27], [-4.32, 2.08, 21.04], [-2.79, 0.03, 19.47], [-6.0, 1.52, 19.33], [-3.88, 1.33, 18.16]], "largest_force_eV_per_A": 0.043}, "run_times": ["structure search with the learned potential PET-MAD and D3 (78 atoms): 136 s on 16 vCPUs (AMD EPYC).", "r²SCAN+rVV10 relaxation of a slab in our DFT code, 3 runs (36 to 78 atoms): 121 to 862 s each on 16 vCPUs (AMD EPYC, Intel Xeon).", "r²SCAN+rVV10 single point of a slab in our DFT code, 3 runs (36 to 78 atoms): 89 to 1,145 s each on 16 vCPUs (AMD EPYC, Intel Xeon)."]}